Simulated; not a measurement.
{"material": "monolayer ZrSe₃ on graphite", "family": "contacts to monolayer semiconductors", "design": {"channel": "ZrSe3", "contact": "graphite", "face": null}, "system": "monolayer ZrSe₃ on graphite", "channel": "ZrSe₃", "contact": "graphite", "contact_structure": "Bernal", "contact_face": "(0001)", "method": "One unstrained sheet on a slab of the contact, relaxed in r²SCAN+rVV10 by our DFT code, with 0.1 eV of Gaussian smearing, from a structure that the learned potential PET-MAD had chosen and relaxed. The free sheet's HSE06 band edges, with spin–orbit shifts from r²SCAN in VASP, are placed by the electrostatic potential at the sheet's innermost atoms. The values are the cells' weighted mean.", "check_against_measurements": {"summary": "Against published spectra of 18 monolayers on clean conductors (such as those of Bruix et al.), hole barriers were 0.20 eV off (root mean square, and 0.64 at worst), and the change from one channel to another 0.13 eV off, while three monolayer transistors' electron barriers (Xing et al. and Liu et al.) were 0.16 to 0.63 eV under the calculated ones. The change from one contact to another is much less sure: in those spectra it was 0.23 eV off, no better than predicting no change (0.20), and in devices, mostly of thicker flakes that were calculated as one sheet, it was 0.34 eV off against 0.42, a gain that rests on one laboratory's series, with only 5 of 14 large calculated changes measured at half their size or more. One more measured contact gave no result, as its relaxation didn't settle. A later comparison, with one spectrum each of MoSSe, WSSe, PtTe₂, phosphorene, arsenene and PbI₂ (such as that of Sakano et al.), was worse: their hole barriers were 0.38 eV off (0.73 for phosphorene), and a change of channel 0.41 eV, against 0.73 for predicting none. Beyond those, only the dichalcogenides of Mo and W, PtSe₂, InSe and GaSe were compared. The other properties, the metallic compounds and most of the other contacts weren't.", "properties": {"electron barrier": {"bar": "missed, with an error of 0.23 eV in a change of contact in spectra, against 0.20 for predicting no change, though it met the bar in devices and, over all the spectra, for a change of channel", "least_change_taken_as_resolved": "0.45 eV"}, "hole barrier": {"bar": "missed, with an error of 0.23 eV in a change of contact in spectra, against 0.20 for predicting no change, though it met the bar in devices and, over all the spectra, for a change of channel", "least_change_taken_as_resolved": "0.45 eV"}}, "failed": {"a barrier's change between two contacts, against spectra": "an error in a change of 0.23 eV, against a bar of 0.40 and 0.20 for predicting no change, though it beat that against devices"}}, "limits": "This is an ideal, clean and static contact to an undoped sheet, unlike a metal that is evaporated straight onto one. The free sheet's edges are moved rigidly, which leaves out the contact's screening of the gap and the mixing of their states. Barriers read from transistors can be far lower. Only pure Fe, Co and Ni have spin, and no charge density wave is looked for, though a contact's free top layer can relax into one. The sheet can shift one thin slab's work function by up to about 0.3 eV.", "definitions": "The electron barrier is the sheet's conduction edge less the Fermi level, and the hole barrier the Fermi level less its valence edge. The spacing is between the two facing planes of atoms. The work of separation parts the two without letting either relax.", "free_sheet": {"structure": "ZrSe₃ type", "lattice_A": [3.761, 5.448], "ionisation_energy_eV": 5.752, "electron_affinity_eV": 4.528}, "values": {"electron_barrier_eV": 0.381, "hole_barrier_eV": 0.843, "work_function_of_slab_underside_eV": 4.524, "vacuum_level_change_on_adding_sheet_eV": 0.397, "rigid_work_of_separation_J_per_m2": 0.299, "spacing_between_outer_planes_A": 3.523}, "cells": [{"contact_thickness": "3 layers", "contact_strains": [0.025, 0.0213], "area_A2": 81.97, "weight": 1, "values": {"electron_barrier_eV": 0.381, "hole_barrier_eV": 0.843, "work_function_of_slab_underside_eV": 4.524, "vacuum_level_change_on_adding_sheet_eV": 0.397, "rigid_work_of_separation_J_per_m2": 0.299, "spacing_between_outer_planes_A": 3.523}, "largest_force_eV_per_A": 0.007, "structure_from_learned_potential": {"cell_A": [[-7.522, 0.0, 0.0], [-3.761, -10.897, 0.0], [0.0, 0.0, 31.273]], "symbols": ["Zr", "Zr", "Se", "Se", "Se", "Se", "Se", "Se", "Zr", "Zr", "Se", "Se", "Se", "Se", "Se", "Se", "Zr", "Zr", "Se", "Se", "Se", "Se", "Se", "Se", "Zr", "Zr", "Se", "Se", "Se", "Se", "Se", "Se", "C", "C", "C", "C", "C", "C", "C", "C", "C", "C", "C", "C", "C", "C", "C", "C", "C", "C", "C", "C", "C", "C", "C", "C", "C", "C", "C", "C", "C", "C", "C", "C", "C", "C", "C", "C", "C", "C", "C", "C", "C", "C", "C", "C", "C", "C", "C", "C", "C", "C", "C", "C", "C", "C", "C", "C", "C", "C", "C", "C", "C", "C", "C", "C", "C", "C", "C", "C", "C", "C", "C", "C", "C", "C", "C", "C", "C", "C", "C", "C", "C", "C", "C", "C", "C", "C", "C", "C", "C", "C"], "positions_A": [[-7.768, -5.56, 22.626], [-5.888, -2.836, 19.663], [-7.75, -4.005, 18.011], [-5.89, -4.397, 24.271], [-7.783, -1.658, 18.026], [-5.886, -1.291, 24.252], [-7.766, -2.837, 21.635], [-5.886, -0.111, 20.638], [-4.007, -5.56, 22.625], [-2.127, -2.836, 19.664], [-3.988, -4.009, 18.014], [-2.129, -4.396, 24.271], [-4.022, -1.662, 18.018], [-2.126, -1.291, 24.251], [-4.005, -2.837, 21.635], [-2.124, -0.112, 20.638], [-4.007, -0.111, 22.627], [-2.129, 2.608, 19.66], [-3.993, 1.434, 18.014], [-2.129, 1.054, 24.272], [-4.025, 3.78, 18.01], [-2.126, 4.156, 24.249], [-4.006, 2.611, 21.632], [-2.126, 5.336, 20.636], [-0.245, -0.111, 22.627], [1.632, 2.61, 19.659], [-0.228, 1.44, 18.003], [1.632, 1.053, 24.273], [-0.268, 3.786, 18.02], [1.635, 4.157, 24.249], [-0.245, 2.611, 21.632], [1.637, 5.337, 20.636], [-0.019, -0.022, 14.372], [-6.287, -10.919, 14.372], [-1.273, -2.202, 14.359], [-8.795, -10.919, 14.373], [-3.78, -2.202, 14.357], [-2.526, -4.381, 14.36], [-6.287, -2.202, 14.36], [-5.034, -4.381, 14.358], [-3.78, -6.56, 14.369], [-7.541, -4.381, 14.358], [-6.287, -6.56, 14.374], [-5.034, -8.74, 14.379], [-8.795, -6.56, 14.372], [-7.541, -8.74, 14.378], [-10.048, -8.74, 14.381], [-10.048, -10.192, 14.379], [-5.034, -10.192, 14.376], [-7.541, -1.475, 14.362], [-7.541, -10.192, 14.374], [-2.526, -1.475, 14.364], [-8.795, -3.654, 14.357], [-5.034, -1.475, 14.363], [-3.78, -3.654, 14.355], [-2.526, -5.834, 14.368], [-6.287, -3.654, 14.358], [-5.034, -5.833, 14.368], [-3.78, -8.013, 14.377], [-7.541, -5.834, 14.368], [-6.287, -8.013, 14.381], [-8.794, -8.013, 14.379], [0.0, 0.0, 10.729], [-6.268, -10.896, 10.729], [-1.254, -2.179, 10.729], [-8.776, -10.896, 10.729], [-3.761, -2.179, 10.729], [-2.507, -4.359, 10.729], [-6.268, -2.179, 10.729], [-5.015, -4.359, 10.729], [-3.761, -6.538, 10.729], [-7.522, -4.359, 10.729], [-6.268, -6.538, 10.729], [-5.015, -8.717, 10.729], [-8.776, -6.538, 10.729], [-7.522, -8.717, 10.729], [-10.03, -8.717, 10.729], [-6.268, -0.726, 10.729], [-1.254, -0.726, 10.729], [-7.522, -2.906, 10.729], [-3.761, -0.726, 10.729], [-2.507, -2.906, 10.729], [-8.776, -5.085, 10.729], [-5.015, -2.906, 10.729], [-3.761, -5.085, 10.729], [-10.03, -7.264, 10.729], [-6.268, -5.085, 10.729], [-5.015, -7.264, 10.729], [-3.761, -9.444, 10.729], [-7.522, -7.264, 10.729], [-6.268, -9.444, 10.729], [-8.776, -9.444, 10.729], [0.0, 0.0, 7.0], [-6.268, -10.896, 7.0], [-1.254, -2.179, 7.0], [-8.776, -10.896, 7.0], [-3.761, -2.179, 7.0], [-2.507, -4.359, 7.0], [-6.268, -2.179, 7.0], [-5.015, -4.359, 7.0], [-3.761, -6.538, 7.0], [-7.522, -4.359, 7.0], [-6.268, -6.538, 7.0], [-5.015, -8.717, 7.0], [-8.776, -6.538, 7.0], [-7.522, -8.717, 7.0], [-10.03, -8.717, 7.0], [-10.03, -10.17, 7.0], [-5.015, -10.17, 7.0], [-7.522, -1.453, 7.0], [-7.522, -10.17, 7.0], [-2.507, -1.453, 7.0], [-8.776, -3.632, 7.0], [-5.015, -1.453, 7.0], [-3.761, -3.632, 7.0], [-2.507, -5.812, 7.0], [-6.268, -3.632, 7.0], [-5.015, -5.812, 7.0], [-3.761, -7.991, 7.0], [-7.522, -5.812, 7.0], [-6.268, -7.991, 7.0], [-8.776, -7.991, 7.0]]}, "structure_after_dft": {"cell_A": [[-7.522, 0.0, 0.0], [-3.761, -10.897, 0.0], [0.0, 0.0, 31.273]], "symbols": ["Zr", "Zr", "Se", "Se", "Se", "Se", "Se", "Se", "Zr", "Zr", "Se", "Se", "Se", "Se", "Se", "Se", "Zr", "Zr", "Se", "Se", "Se", "Se", "Se", "Se", "Zr", "Zr", "Se", "Se", "Se", "Se", "Se", "Se", "C", "C", "C", "C", "C", "C", "C", "C", "C", "C", "C", "C", "C", "C", "C", "C", "C", "C", "C", "C", "C", "C", "C", "C", "C", "C", "C", "C", "C", "C", "C", "C", "C", "C", "C", "C", "C", "C", "C", "C", "C", "C", "C", "C", "C", "C", "C", "C", "C", "C", "C", "C", "C", "C", "C", "C", "C", "C", "C", "C", "C", "C", "C", "C", "C", "C", "C", "C", "C", "C", "C", "C", "C", "C", "C", "C", "C", "C", "C", "C", "C", "C", "C", "C", "C", "C", "C", "C", "C", "C"], "positions_A": [[-7.768, -5.556, 22.273], [-5.887, -2.831, 19.328], [-7.769, -4.008, 17.7], [-5.887, -4.382, 23.903], [-7.768, -1.65, 17.705], [-5.887, -1.282, 23.904], [-7.768, -2.832, 21.311], [-5.888, -0.108, 20.289], [-4.007, -5.556, 22.272], [-2.126, -2.831, 19.329], [-4.006, -4.012, 17.702], [-2.127, -4.382, 23.902], [-4.005, -1.654, 17.698], [-2.126, -1.282, 23.903], [-4.007, -2.832, 21.311], [-2.126, -0.108, 20.29], [-4.007, -0.108, 22.273], [-2.126, 2.615, 19.327], [-4.009, 1.434, 17.704], [-2.126, 1.067, 23.903], [-4.004, 3.791, 17.696], [-2.126, 4.166, 23.902], [-4.007, 2.617, 21.31], [-2.127, 5.34, 20.288], [-0.246, -0.108, 22.273], [1.635, 2.617, 19.327], [-0.243, 1.441, 17.694], [1.635, 1.067, 23.903], [-0.247, 3.798, 17.704], [1.634, 4.166, 23.903], [-0.246, 2.616, 21.31], [1.636, 5.34, 20.289], [-0.021, -0.022, 14.18], [-6.289, -10.918, 14.183], [-1.274, -2.201, 14.171], [-8.796, -10.918, 14.182], [-3.782, -2.201, 14.169], [-2.528, -4.38, 14.172], [-6.289, -2.2, 14.172], [-5.036, -4.38, 14.171], [-3.782, -6.559, 14.178], [-7.543, -4.38, 14.169], [-6.289, -6.559, 14.183], [-5.035, -8.738, 14.186], [-8.797, -6.559, 14.181], [-7.543, -8.739, 14.183], [-10.05, -8.738, 14.187], [-10.05, -10.192, 14.186], [-5.036, -10.192, 14.185], [-7.543, -1.474, 14.172], [-7.543, -10.192, 14.182], [-2.528, -1.475, 14.175], [-8.797, -3.654, 14.17], [-5.036, -1.475, 14.174], [-3.782, -3.653, 14.168], [-2.528, -5.833, 14.179], [-6.289, -3.654, 14.172], [-5.036, -5.833, 14.178], [-3.782, -8.012, 14.183], [-7.543, -5.832, 14.177], [-6.289, -8.012, 14.187], [-8.796, -8.012, 14.185], [0.0, 0.0, 10.822], [-6.268, -10.896, 10.822], [-1.254, -2.179, 10.822], [-8.776, -10.896, 10.822], [-3.761, -2.179, 10.822], [-2.507, -4.359, 10.822], [-6.268, -2.179, 10.822], [-5.015, -4.359, 10.822], [-3.761, -6.538, 10.822], [-7.522, -4.359, 10.822], [-6.268, -6.538, 10.822], [-5.015, -8.717, 10.822], [-8.776, -6.538, 10.822], [-7.522, -8.717, 10.822], [-10.03, -8.717, 10.822], [-6.268, -0.726, 10.822], [-1.254, -0.726, 10.822], [-7.522, -2.906, 10.822], [-3.761, -0.726, 10.822], [-2.507, -2.906, 10.822], [-8.776, -5.085, 10.822], [-5.015, -2.906, 10.822], [-3.761, -5.085, 10.822], [-10.03, -7.264, 10.822], [-6.268, -5.085, 10.822], [-5.015, -7.264, 10.822], [-3.761, -9.444, 10.822], [-7.522, -7.264, 10.822], [-6.268, -9.444, 10.822], [-8.776, -9.444, 10.822], [0.0, 0.0, 7.452], [-6.268, -10.896, 7.452], [-1.254, -2.179, 7.452], [-8.776, -10.896, 7.452], [-3.761, -2.179, 7.452], [-2.507, -4.359, 7.452], [-6.268, -2.179, 7.452], [-5.015, -4.359, 7.452], [-3.761, -6.538, 7.452], [-7.522, -4.359, 7.452], [-6.268, -6.538, 7.452], [-5.015, -8.717, 7.452], [-8.776, -6.538, 7.452], [-7.522, -8.717, 7.452], [-10.03, -8.717, 7.452], [-10.03, -10.17, 7.452], [-5.015, -10.17, 7.452], [-7.522, -1.453, 7.452], [-7.522, -10.17, 7.452], [-2.507, -1.453, 7.452], [-8.776, -3.632, 7.452], [-5.015, -1.453, 7.452], [-3.761, -3.632, 7.452], [-2.507, -5.812, 7.452], [-6.268, -3.632, 7.452], [-5.015, -5.812, 7.452], [-3.761, -7.991, 7.452], [-7.522, -5.812, 7.452], [-6.268, -7.991, 7.452], [-8.776, -7.991, 7.452]]}}], "run_times": ["starting structure from the learned potential PET-MAD (122 atoms): 75 s on 16 vCPUs (AMD EPYC).", "r²SCAN+rVV10 relaxation in our DFT code (122 atoms): 496 s on 60 vCPUs (AMD EPYC).", "r²SCAN+rVV10 single point in our DFT code (122 atoms): 239 s on 60 vCPUs (AMD EPYC).", "r²SCAN+rVV10 single points on the whole and its two parts in our DFT code (122 atoms): 150 s on 60 vCPUs (Intel Xeon)."]}